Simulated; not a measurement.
{"formula": "Ca2AgAl", "space_group": "P4/mmm", "property": "orbital make-up of the electronic states", "method": {"name": "r²SCAN, with Löwdin's projections of the states", "program": "our DFT code", "known_error": "In our tests on 61 crystals, our DFT code and VASP agreed within 0.05 eV on a centre and 1 point on a share nine times in ten, but another choice of orbitals often changes a share by 10 to 60% of itself, and typically moves a centre by 0.1 eV, or by 0.3 for an early metal's d and 0.7 for a metal's p."}, "notes": ["Our DFT code projects the states on free atoms' orbitals, made orthogonal by Löwdin's method, and our own script averages over energy, so counts and shares are approximate.", "A shell's centre is the mean energy of the middle 80% of its filled states, over all its element's atoms, and its marks are the means around their 10% and 90% points. Its count includes its share of the bonds, so a formally empty shell has one too.", "Energies are from the Fermi level, and states are counted down to −12 eV, or −17 for Al 3p. A shell may have gaps between its marks, so its centre is a mean and needn't be a level. Weight in a distant band can pull a mark far out, and the centre too.", "Densities of states are of both spins, and are converged to about 5%, except beside narrow peaks and in dips. Those at the Fermi level are averaged over about 0.1 eV, so beside a steep edge they take in its tail.", "The rest of the states lies in shells that aren't named, such as most elements' outer s, or in no orbital, as between the atoms. Most metals' empty p shells aren't projected on, so their neighbours' counts and shares take in part of that weight.", "The empty d shell of Ca is projected on for the shares, and not for the counts.", "The d shell of Ca is wide enough to take in part of the neighbours' states, so its weight at the Fermi level can be too high."], "structure": {"cell": {"a": 5.296, "c": 3.629}, "sites": [["Ca", "2e", 0, 0.5, 0.5], ["Ag", "1a", 0, 0, 0], ["Al", "1c", 0.5, 0.5, 0]], "relaxed_in": "r²SCAN", "starting_structure": "a calculated one from the Alexandria database"}, "values": {"filled_shells": {"Ag 4d": {"electrons_per_atom": 9.9, "centre_eV": -4.8, "lower_mark_eV": -5.0, "upper_mark_eV": -4.5}, "Al 3p": {"electrons_per_atom": 3.1, "centre_eV": -1.24, "lower_mark_eV": -3.6, "upper_mark_eV": -0.2}}, "states_at_the_fermi_level_per_eV_per_atom": 0.61, "mean_states_per_eV_per_atom_in_ranges_from_the_fermi_level": {"−1.5 to 0 eV": 0.55, "−0.3 to 0 eV": 0.66, "0 to 0.3 eV": 0.6, "0 to 1.5 eV": 0.46}, "shares_at_the_fermi_level_percent": {"Ca 3d": 39, "Al 3p": 37, "Ag 4d": 2, "the rest": 21}, "states_at_the_fermi_level_per_eV_per_atom_of_its_element": {"Ca 3d": 0.48, "Ag 4d": 0.054, "Al 3p": 0.92}}, "ground_state": {"method": "r²SCAN", "program": "our DFT code", "energy_above_hull_meV_per_atom": 76, "magnetic_order": "none"}, "notes_on_the_results": {"notes": ["Within 1.5 eV of the Fermi level the density of states, per eV and atom and averaged over about 0.1 eV, is highest (0.72) at −0.65 eV. It stays above half of that from −1.38 to +0.42 eV. Within 1.5 eV of the Fermi level it is lowest (0.34) at +0.50 eV.", "The remaining notes are on the crystal's structure and ground state.", "The crystal's relaxation began in space group Pmm2 with 4 atoms in the primitive cell, and ended within 0.03 Å of the higher symmetry of space group P4/mmm."]}, "run_times": {"this_property": ["Our DFT code, r²SCAN single point with density of states, 2 runs (4 atoms, 490 k-points, 3,042-point k-mesh for the density of states): 22 to 23 s each on 4 vCPUs (Intel Xeon).", "Of these, the runs added for the analysis of the shells (methods run: r²SCAN) used 88 vCPU-seconds.", "Of these, the runs added for the analysis of the Fermi level (methods run: r²SCAN) used 92 vCPU-seconds.", "A calculation may also rest on runs that weren't added for it."]}}